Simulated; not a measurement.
{"formula": "ZnCo2SbO6", "space_group": "P1", "property": "phonon spectrum", "method": {"name": "harmonic phonons by finite displacements in r²SCAN+U", "program": "The DFT code for the forces and phonopy 4.13 for the interpolation, with our own scripts for the force constants and sums", "known_error": "In our tests of r²SCAN on magnetic insulators, mostly with a U, the highest optical frequency at Γ, without any longitudinal shift, was typically 1% from the measured one and at worst 35% (17 crystals), and the entropy, which lacks the spins' part, up to 22% too low (4)."}, "notes": ["The force constants are from frozen waves at 8 distinct wavevectors, on a superlattice that is at least 10 Å across.", "The LO–TO splitting is from Born charges and ε∞ found by perturbation theory with PBEsol+U, on the crystal as relaxed in PBEsol+U, with a U of 3.32 eV on Co, so the longitudinal modes and the highest frequency are less sure than the rest.", "The optical frequencies at Γ are without the shift of the longitudinal modes.", "The sums over the modes are given whether or not the crystal survives to each temperature, and leave out anharmonicity, thermal expansion and the spins' part.", "An instability between the calculated wavevectors could be missed, as could a weak one to a uniform strain.", "The Debye temperature is that of a Debye spectrum with the same mean frequency, and can lie far from the usual one, which rests on the sound waves.", "The dispersion's lines are in the reciprocal axes of the conventional cell, and run from Γ up to the wave that doubles the primitive cell. A point with * is interpolated, which is least sure for the lowest branches, and can make a real mode imaginary. At ζ = 0 the longitudinal modes have their shift for that direction.", "Wavevectors q are in the reciprocal axes of the conventional cell.", "The values leave out spin–orbit coupling.", "The remaining notes are on the crystal's structure and ground state.", "In our tests on oxides, the gap in r²SCAN with a U missed measured ones by 0.5 eV on average, and was about as often too wide as too narrow.", "r²SCAN+U can choose the wrong magnetic order, or give one to a crystal that really has none.", "With a U, an order of the d orbitals can distort a crystal far more than it really does."], "caution": "Some of these results are doubtful; see the notes after them.", "structure": {"cell": {"a": 5.08, "b": 5.136, "c": 5.46, "alpha": 62.25, "beta": 89.51, "gamma": 61.36}, "sites": [["Zn", "1a", 0, 0, 0], ["Co", "1a", 0.2677, 0.4615, 0.8158], ["Co", "1a", 0.7824, 0.4331, 0.3636], ["Sb", "1a", 0.4748, 0.0449, 0.439], ["O", "1a", 0.0738, 0.5222, 0.1682], ["O", "1a", 0.2024, 0.9317, 0.6584], ["O", "1a", 0.3899, 0.941, 0.1521], ["O", "1a", 0.5814, 0.2403, 0.6328], ["O", "1a", 0.6865, 0.2511, 0.1632], ["O", "1a", 0.8598, 0.5715, 0.6217]], "relaxed_in": "r²SCAN+U (U = 2.3 eV on Co)", "starting_structure": "a calculated one from the Alexandria database"}, "values": {"has_imaginary_modes": false, "highest_frequency_cm-1": 687, "optical_frequencies_at_gamma_cm-1": [127, 172, 178, 187, 205, 214, 225, 251, 254, 297, 301, 319, 334, 353, 404, 410, 426, 442, 507, 515, 519, 530, 536, 584, 638, 644, 677], "highest_longitudinal_frequency_at_gamma_cm-1": 687, "frequencies_at_zone_boundary_cm-1": {"q = (0, 0, 1/2)": [71, 76, 129, 136, 137, 162, 181, 225, 231, 238, 261, 271, 298, 311, 334, 346, 359, 396, 405, 433, 439, 487, 525, 535, 563, 574, 609, 620, 665, 667], "q = (1/2, 1/2, 0)": [83, 110, 112, 132, 150, 160, 182, 201, 212, 238, 255, 271, 287, 300, 338, 345, 368, 383, 396, 416, 442, 500, 518, 540, 557, 581, 590, 640, 652, 685], "q = (0, 1/2, 1/2)": [93, 105, 111, 138, 147, 167, 187, 195, 214, 233, 252, 280, 290, 302, 326, 342, 354, 386, 406, 453, 464, 495, 516, 532, 554, 578, 589, 631, 667, 676], "q = (1/2, 0, 0)": [96, 104, 108, 134, 151, 172, 185, 203, 210, 223, 245, 273, 292, 308, 328, 348, 355, 392, 420, 444, 459, 495, 517, 530, 554, 559, 604, 640, 650, 684], "q = (0, 1/2, 0)": [100, 118, 128, 143, 144, 160, 183, 197, 206, 222, 246, 283, 289, 326, 337, 339, 361, 379, 409, 445, 451, 496, 520, 536, 551, 585, 620, 631, 647, 673], "q = (1/2, 0, 1/2)": [101, 113, 124, 141, 146, 160, 185, 203, 203, 225, 251, 272, 291, 312, 332, 342, 363, 369, 430, 446, 453, 494, 520, 535, 559, 583, 602, 623, 665, 668], "q = (1/2, 1/2, 1/2)": [107, 114, 122, 134, 142, 173, 177, 196, 206, 227, 256, 268, 295, 312, 331, 339, 353, 360, 412, 433, 459, 506, 523, 528, 549, 600, 605, 628, 663, 667]}, "dispersion_cm-1": {"(ζ, 0, 0)": {"ζ = 0": [0, 0, 0, 128, 173, 179, 189, 208, 216, 226, 252, 255, 297, 316, 322, 334, 359, 407, 426, 437, 461, 508, 518, 527, 534, 556, 607, 638, 651, 680], "ζ = 1/4*": [51, 61, 111, 132, 159, 165, 186, 204, 215, 221, 252, 263, 296, 317, 327, 341, 356, 390, 426, 446, 459, 500, 518, 525, 545, 558, 607, 640, 650, 682], "ζ = 1/2": [96, 104, 108, 134, 151, 172, 185, 203, 210, 223, 245, 273, 292, 308, 328, 348, 355, 392, 420, 444, 459, 495, 517, 530, 554, 559, 604, 640, 650, 684]}, "(0, ζ, 0)": {"ζ = 0": [0, 0, 0, 131, 176, 179, 187, 208, 214, 229, 251, 263, 298, 306, 329, 338, 367, 405, 419, 430, 483, 511, 519, 526, 535, 552, 612, 644, 644, 680], "ζ = 1/4*": [65, 75, 117, 129, 155, 164, 183, 196, 215, 231, 250, 274, 292, 317, 332, 341, 364, 392, 421, 430, 462, 505, 518, 533, 549, 561, 616, 638, 648, 678], "ζ = 1/2": [100, 118, 128, 143, 144, 160, 183, 197, 206, 222, 246, 283, 289, 326, 337, 339, 361, 379, 409, 445, 451, 496, 520, 536, 551, 585, 620, 631, 647, 673]}, "(0, 0, ζ)": {"ζ = 0": [0, 0, 0, 133, 178, 180, 198, 209, 214, 248, 253, 263, 300, 303, 321, 334, 366, 404, 413, 426, 443, 510, 518, 525, 531, 555, 615, 639, 652, 678], "ζ = 1/4*": [44, 50, 107, 132, 154, 159, 188, 222, 225, 247, 258, 262, 300, 307, 328, 340, 363, 401, 412, 425, 441, 500, 522, 531, 545, 561, 614, 632, 655, 675], "ζ = 1/2": [71, 76, 129, 136, 137, 162, 181, 225, 231, 238, 261, 271, 298, 311, 334, 346, 359, 396, 405, 433, 439, 487, 525, 535, 563, 574, 609, 620, 665, 667]}}, "density_of_states": {"bin_width_cm-1": 40, "percent_of_modes": [0, 2, 7, 9, 9, 8, 7, 6, 9, 5, 6, 4, 6, 7, 5, 5, 6, 1]}, "mean_frequency_cm-1": 356, "mean_frequency_by_element_cm-1": {"Zn": 165, "Co": 243, "Sb": 231, "O": 446}, "debye_temperature_of_the_mean_frequency_K": 682, "widest_gap_cm-1": 0, "zero_point_energy_meV_per_atom": 66.1, "vibrational_free_energy_meV_per_atom": {"50 K": 66, "100 K": 65, "200 K": 56, "298 K": 41, "600 K": -43, "1000 K": -210}, "vibrational_entropy_J_per_K_mol_atoms": {"50 K": 0.9, "100 K": 4.1, "200 K": 11.8, "298 K": 18.7, "600 K": 33.7, "1000 K": 45.9}, "isochoric_heat_capacity_J_per_K_mol_atoms": {"50 K": 2.4, "100 K": 7.4, "200 K": 15.1, "298 K": 19.2, "600 K": 23.2, "1000 K": 24.3}, "isochoric_specific_heat_at_298_K_J_per_g_K": 0.478, "mean_on_site_force_constant_N_per_m": {"Zn": 128, "Co": 251, "Sb": 543, "O": 209}, "rms_displacement_along_one_axis_at_298_K_Å": {"Zn": 0.083, "Co": 0.069, "Sb": 0.061, "O": 0.078}, "rms_displacement_along_one_axis_at_0_K_Å": {"Zn": 0.043, "Co": 0.039, "Sb": 0.03, "O": 0.054}, "rms_displacement_by_axis_at_298_K_Å": {"Zn": {"a": 0.077, "b": 0.077, "c": 0.087}, "Co": {"a": 0.066, "b": 0.065, "c": 0.072}, "Sb": {"a": 0.058, "b": 0.057, "c": 0.063}, "O": {"a": 0.075, "b": 0.074, "c": 0.08}}}, "ground_state": {"method": "r²SCAN+U", "program": "dft", "energy_above_hull_meV_per_atom": 97, "magnetic_order": "antiferromagnetic"}, "notes_on_the_results": {"notes": ["The zone's boundary is listed only where a wave doubles the cell. The softest mode there has 39% of its kinetic energy on Sb, 26% on Co, 24% on O and 10% on Zn, and moves the atoms mostly along a.", "The spectrum has no gap wider than 6 cm⁻¹.", "The forces are those of its calculated antiferromagnetic order at 0 K.", "Its d or f orbitals are ordered, and how its modes split depends on which of their states the search found.", "The remaining notes are on the crystal's structure and ground state.", "The crystal's relaxation began in space group R3 with 10 atoms in the primitive cell, and didn't keep that symmetry."]}, "run_times": {"this_property": ["r²SCAN+U single point, 280 runs (spin-polarised): from 54 s (20 atoms, 256 k-points) to 12 min (40 atoms, 128 k-points) on 16 vCPUs, summing to 13 h.", "PBEsol+U single point, 3 runs (20 atoms, spin-polarised): from 13 s (24 k-points, light settings) to 81 s (54 k-points) on 4 vCPUs (AMD EPYC), summing to 1.8 min.", "PBEsol+U single point, 2 runs (20 atoms, 192 k-points, spin-polarised): 40 to 44 s each on 16 vCPUs (AMD EPYC).", "PBEsol+U search for the lowest filling of the orbitals, 2 runs (20 atoms, 18 k-points, spin-polarised, light settings): 18 s to 5.6 min each on 4 vCPUs (AMD EPYC).", "PBEsol+U relaxation (20 atoms, 90 k-points, spin-polarised, 8 steps): 64 s on 16 vCPUs (Intel Xeon).", "PBEsol+U single point with band energies, 3 runs (20 atoms, 192 k-points, spin-polarised): from 22 s (bands at 15 k-points) to 76 s (bands at 305 k-points) on 16 vCPUs, summing to 2.4 min.", "PBEsol+U DFPT permittivity and Born charges with their ground state (20 atoms, 108 k-points, 144-point k-mesh for the field's response in a reduced basis, spin-polarised): 5.2 min on 16 vCPUs (AMD EPYC).", "phonopy, phonon spectrum and thermal properties from given force constants (10 atoms): 5 s on 4 vCPUs (Intel Xeon).", "phonopy, phonon density of states from given force constants (10 atoms): 3 s on 4 vCPUs (Intel Xeon).", "phonopy, phonon dispersion from given force constants (10 atoms): 2 s on 4 vCPUs (Intel Xeon).", "Together these used 214 vCPU-hours."]}}